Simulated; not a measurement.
{"formula": "HfNbMn4", "space_group": "F-43m", "property": "magnetic ground state among collinear orders", "method": {"name": "r²SCAN", "program": "dft", "known_error": "On metals of V to Ni other than oxides and halides in our tests, it told rightly whether a magnet has a net moment or is an antiferromagnet in 82 of 96, made strong magnets' net moments 14% too large on average, and gave moments to 13 of 22 that have no magnetic order."}, "notes": ["The moments are spins alone, and a site's is that within a sphere whose radius is about 0.4 of its atom's shortest bond.", "The values with spin–orbit coupling rest on a further run, with no atom moved and the spins started along c. All the others leave it out.", "r²SCAN can give a metal moments that are too large, or that the real one lacks, and can choose the wrong order.", "r²SCAN's large moments on Mn made several metals' volumes over 5% too large in our tests."], "caution": "Some of these results are doubtful; see the notes after them.", "values": {"magnetic_order": "antiferromagnetic", "kind_of_order_is_decided_in_this_method": true, "net_moment_μB_per_formula_unit": 0.0, "site_moments_μB": {"Hf": [0.06, -0.06], "Nb": [0.6, -0.6], "Mn": [3.11, -3.11, 3.07, -3.07]}, "with_spin_orbit": {"sizes_of_spin_moments_μB": {"Nb": 0.59, "Mn": 3.09}}, "without_it_on_the_same_k_points": {"sizes_of_spin_moments_μB": {"Nb": 0.6, "Mn": 3.09}}, "list_of_orders": [{"order": "the ground state's order (spins opposed in 7/12 of the Mn–Mn pairs at 2.54 Å, 2/3 of the Mn–Nb pairs at 2.97 Å and half of the Mn–Mn pairs at 4.39 Å)", "energy_meV_per_magnetic_atom": -98}, {"order": "spins opposed in half of the Mn–Mn pairs at 2.54 Å, 3/4 of the Mn–Nb pairs at 2.97 Å and half of the Mn–Mn pairs at 4.39 Å (0.8 μB on Nb)", "energy_meV_per_magnetic_atom": -98}, {"order": "spins opposed in 2/3 of the Mn–Mn pairs at 2.54 Å and 1/3 at 4.39 Å (no moment on Nb)", "energy_meV_per_magnetic_atom": -92}, {"order": "Mn opposed to Nb (spins opposed in none of the Mn–Mn pairs at 2.54 Å, all of the Mn–Nb pairs at 2.97 Å and none of the Mn–Mn pairs at 4.39 Å) (1.4 μB on Nb)", "energy_meV_per_magnetic_atom": 0}]}, "structure": {"cell": {"a": 7.192}, "sites": [["Hf", "4a", 0, 0, 0], ["Nb", "4c", 0.25, 0.25, 0.25], ["Mn", "16e", 0.6252, 0.6252, 0.6252]], "relaxed_in": "r²SCAN", "starting_structure": "a calculated one from the Alexandria database"}, "ground_state": {"method": "r²SCAN", "program": "dft", "energy_above_hull_meV_per_atom": 38}, "notes_on_the_results": {"notes": ["By their coarse meshes of k-points, the list's energies can be several meV off.", "Spins are opposed in 7/12 of the Mn–Mn pairs at 2.54 Å.", "This is the lowest state found from 26 collinear starts. The list's distances and energies, per Mn, are from rougher runs with fewer k-points, on one structure close to the final one. With the two compared states relaxed and with the full k-points, this state lies 95 meV per Mn below the state that parallel spins led to. Some spins of a parallel start turned over by themselves, so there is no relaxed parallel state to compare with. The list leaves out further states, from −88 up.", "In its magnetic order, a distortion strains the crystal by up to 2.0% and shifts atoms by up to 0.09 Å, which is averaged out in the structure that is given."]}}